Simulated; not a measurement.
{"formula": "Bi3Cu2Sb3O14", "space_group": "R-3m", "property": "relaxed structure and formation energy", "method": {"name": "r²SCAN", "program": "dft", "known_error": "On oxides and halides in our tests, it missed measured formation enthalpies by 0.07 eV per atom and volumes by 1% on average. Its competing phases and elements may have used any of our builds. Put on one zero, their energies agreed within 0.13 meV per atom in nine of ten, but about one magnetic run in fifty ended in another state."}, "notes": ["A learned potential took the relaxation's first steps, and DFT finished it. No distortion of lower symmetry was looked for, except any that an order of spins or orbitals brings, so the crystal may be unstable against one.", "The values with spin–orbit coupling rest on a further run, with no atom moved and the spins started along c. All the others leave it out. In our tests on four compounds of Pb, formation energies lay 0.12 eV per atom below measured enthalpies on average without the coupling, and 0.03 below with it.", "The hull is built from a list of measured and predicted phases of these elements, in the same method. Most of those were relaxed by a learned potential and then loosely by DFT, which in a few left the potential's cell as it was.", "In our tests the cohesive energies of 22 transition metals missed by 0.4 eV per atom on average, and a compound carries its elements' errors in proportion.", "Without spin–orbit coupling, which lowers free atoms of Tl, Pb, Bi and Po, the cohesive energy is too high.", "The states at the Fermi level are averaged over about 0.1 eV.", "A label such as Cu1 counts that element's sites, in the structure's order.", "Our list of phases has no other structure of this formula, so none was compared.", "The relaxed crystal is itself among the listed phases, one from the Materials Project.", "r²SCAN binds monovalent Cu in oxides too weakly against divalent Cu and the metal, by about 0.1 eV for each Cu atom in our test against measurement. So it makes Cu₂O unstable against CuO and Cu, though the real one is stable.", "Without a U, r²SCAN can turn an insulating oxide or halide with moments into a metal.", "r²SCAN can give a metal moments that are too large, or that the real one lacks, and can choose the wrong order."], "caution": "Some of these results are doubtful; see the notes after them.", "values": {"formation_energy_eV_per_atom": -1.325, "energy_above_hull_meV_per_atom": 55, "cohesive_energy_eV_per_atom": 4.15, "band_gap_eV": 0.0, "states_at_fermi_level_per_eV_per_atom": 0.09, "unenhanced_sommerfeld_coefficient_mJ_per_K2_per_mol_of_atoms": 0.22, "density_g_per_cm3": 7.99, "volume_Å3_per_atom": 12.7, "magnetic_order": "ferromagnetic", "kind_of_order_is_decided_in_this_method": false, "net_moment_μB_per_formula_unit": 2.0, "formation_energy_with_spin_orbit_eV_per_atom": -1.248, "band_gap_with_spin_orbit_eV": 0.0, "states_at_fermi_level_with_spin_orbit_per_eV_per_atom": 0.1, "dimensions_of_bonding": 3, "is_polar": false, "nearest_neighbours_Å": {"Cu–O": 1.89, "Sb–O": 1.95, "Bi–O": 2.38}, "neighbours": {"Bi": "8 O (2 at 2.38, 4 at 2.52 and 2 at 2.58 Å)", "Cu1": "8 O (2 at 1.89 and 6 at 2.63 Å, the nearest two 180° apart)", "Cu2": "6 O at 2.08 Å [CuO₆ octahedron, angles 81 to 99°]", "Sb": "6 O (2 at 1.95 and 4 at 2.00 Å) [SbO₆ octahedron, angles 85 to 95°]", "O1": "1 Cu at 1.89 Å and 3 Bi at 2.38 Å", "O2": "2 Sb at 2.00 Å (138° apart), 1 Bi at 2.58 Å and 1 Cu at 2.63 Å", "O3": "1 Sb at 1.95 Å, 1 Cu at 2.08 Å (Sb–O–Cu 127°) and 2 Bi at 2.52 Å"}, "shortest_distances_of_other_pairs_Å": {"Bi–Cu": 3.62, "Bi–Sb": 3.62, "Cu–Sb": 3.62, "Bi–Bi": 3.72, "Sb–Sb": 3.72}, "lowest_mixture_of_other_formulas": [{"formula": "BiSbO4", "space_group": "C2/c", "share_of_atoms": 0.818, "formation_energy_eV_per_atom": -1.516, "structure_is_from": "the Materials Project"}, {"formula": "CuO", "space_group": "C2/c", "share_of_atoms": 0.182, "formation_energy_eV_per_atom": -0.771, "structure_is_from": "the Materials Project"}], "energy_above_that_mixture_meV_per_atom": 55}, "structure": {"cell": {"a": 7.442, "c": 17.471}, "sites": [["Bi", "9d", 0.5, 0, 0.5], ["Cu", "3a", 0, 0, 0], ["Cu", "3b", 0, 0, 0.5], ["Sb", "9e", 0.5, 0, 0], ["O", "6c", 0, 0, 0.1079], ["O", "18h", 0.1313, 0.8687, 0.6881], ["O", "18h", 0.1424, 0.8576, 0.4436]], "relaxed_in": "r²SCAN", "before_relaxation": {"source": "a calculated one from the Materials Project", "space_group": "R-3m", "cell": {"a": 7.523, "c": 17.614}, "sites": [["Bi", "9d", 0.5, 0, 0.5], ["Cu", "3a", 0, 0, 0], ["Cu", "3b", 0, 0, 0.5], ["Sb", "9e", 0.5, 0, 0], ["O", "6c", 0, 0, 0.1094], ["O", "18h", 0.1308, 0.8692, 0.6911], ["O", "18h", 0.1399, 0.8601, 0.4438]]}}, "notes_on_the_results": {"notes": ["Through its 8 O, Bi shares edges with 4 Bi, 4 Cu and 4 Sb. Through its 8 O, Cu1 shares edges with 6 Bi and 6 Sb. Through its 6 O, Cu2 shares edges with 6 Bi, and corners with 6 Sb. Through its 6 O, Sb shares edges with 4 Bi and 2 Cu, and corners with 2 Cu and 4 Sb (Sb–O–Sb 138°).", "The formation energy is relative to rhombohedral Bi, fcc Cu, rhombohedral Sb and O₂ molecules.", "The magnetic order is undecided, since the lowest states are too close to rank with confidence.", "A distortion to a lower symmetry strains the crystal by up to 1.3% and shifts atoms by up to 0.09 Å, which is averaged out in the structure that is given. Before that averaging, Cu2 has 6 O (2 at 1.98 and 4 at 2.14 Å); Cu1 has 8 O (2 at 1.89, 2 at 2.54 and 4 at 2.68 Å).", "Its Fermi level lies about 0.3 eV above a gap of about 0.4 eV, with 1 electron between them for every 22 atoms, and about 1.0 eV below a gap of about 1.4 eV, with 2 holes between them for every 22 atoms."]}, "run_times": {"relaxation_and_ground_state": ["The learned potential PET-MAD, first guess at the structure, which DFT may not use (22 atoms): 22 s on 4 vCPUs (AMD EPYC).", "r²SCAN single point, 3 runs (22 atoms): from 19 s (98 k-points, light settings) to 25 s (4×4×4 k-mesh, spin-polarised, light settings) on 4 vCPUs (AMD EPYC), summing to 64 s.", "r²SCAN single point, 21 runs (spin-polarised): from 10 s (22 atoms, 98 k-points, light settings) to 1.8 min (88 atoms, 32 k-points, light settings) on 16 vCPUs (AMD EPYC), summing to 11 min.", "r²SCAN relaxation, 5 runs (spin-polarised): from 31 s (22 atoms, 5×5×5 k-mesh, 6 steps) to 8.8 min (88 atoms, 36 k-points, 10 steps) on 16 vCPUs (AMD EPYC), summing to 13 min.", "r²SCAN single point with band energies, 2 runs (22 atoms, 7×7×7 k-mesh, spin-polarised): 43 s (bands at 5 k-points) and 72 s (bands at 239 k-points) on 16 vCPUs (AMD EPYC).", "r²SCAN single point with density of states (22 atoms, 4×4×4 k-mesh, 8×8×8 k-mesh for the density of states, spin-polarised): 34 s on 16 vCPUs (AMD EPYC).", "r²SCAN+SOC single point with density of states (22 atoms, 4×4×4 k-mesh, 8×8×8 k-mesh for the density of states): 6.7 min on 16 vCPUs (AMD EPYC).", "Together these used 9.0 vCPU-hours."]}}